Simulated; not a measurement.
{"formula": "Zr2Ti5Ni2Zn", "space_group": "P4/mbm", "property": "electric field gradients and quadrupole couplings", "method": {"name": "r²SCAN", "program": "our DFT code", "known_error": "In our tests on 74 crystals, 83 quadrupole couplings of various elements lay typically 10% from the measured ones, and within 25% four times in five, though small ones can be far off."}, "notes": ["The gradients are for atoms at rest. Vzz is the tensor's principal value of largest size. A coupling is the size of eQVzz/h, for the isotope's tabulated quadrupole moment Q (Stone, IAEA, INDC(NDS)-0833, 2021). A site's number counts its element's sites in the structure's order.", "The gradient at Ni is less sure than the known error says. In our repeats of gradients over 0.3 × 10²¹ V/m² that passed our other checks, our DFT code's and VASP's sizes differed by over a quarter at 17 of 48 sites of Ni and 12 of 44 of Ir, against 4% of all others."], "caution": "Some of these results are doubtful; see the notes after them.", "values": {"sites": {"Zr": {"Vzz_1e21_V_per_m2": 4.08, "asymmetry": 0.27, "isotope": "91Zr", "quadrupole_coupling_size_MHz": 17.4, "highest_NQR_line_MHz": 5.13}, "Ti1": {"Vzz_1e21_V_per_m2": -2.22, "asymmetry": 0.98, "isotope": "49Ti", "quadrupole_coupling_size_MHz": 13.2, "highest_NQR_line_MHz": 2.54}, "Ti2": {"Vzz_1e21_V_per_m2": 0.28, "asymmetry": 0.05, "isotope": "49Ti", "quadrupole_coupling_size_MHz": 1.68, "highest_NQR_line_MHz": 0.36}, "Ni": {"Vzz_1e21_V_per_m2": 6.62, "asymmetry": 0.08, "isotope": "61Ni", "quadrupole_coupling_size_MHz": 25.9, "highest_NQR_line_MHz": 13.0}, "Zn": {"Vzz_1e21_V_per_m2": -0.73, "asymmetry": 0.0, "Vzz_axis": "along c", "isotope": "67Zn", "quadrupole_coupling_size_MHz": 2.16, "highest_NQR_line_MHz": 0.647}}}, "structure": {"cell": {"a": 10.376, "c": 3.129}, "sites": [["Zr", "4g", 0.177, 0.677, 0], ["Ti", "2c", 0, 0.5, 0.5], ["Ti", "8j", 0.0587, 0.2036, 0.5], ["Ni", "4g", 0.3736, 0.8736, 0], ["Zn", "2a", 0, 0, 0]], "relaxed_in": "r²SCAN", "starting_structure": "a calculated one from the Alexandria database"}, "ground_state": {"method": "r²SCAN", "program": "our DFT code", "energy_above_hull_meV_per_atom": 39, "magnetic_order": "none"}, "notes_on_the_results": {"notes": ["At Zr, Ti1, Ti2 and Ni, a coarser mesh of k-points may change the gradient by up to a quarter, or by 0.04 × 10²¹ V/m² where it is small.", "Where the asymmetry is near 1, Vzz's sign and axis say little."]}, "run_times": {"this_property": ["Our DFT code, r²SCAN single point with electric field gradients, 2 runs (20 atoms): 26 s (256 k-points) and 27 s (550 k-points) on 16 vCPUs (Intel Xeon)."]}}